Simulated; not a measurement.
{"formula": "Np2H2SeS", "space_group": "P-3m1", "property": "electric field gradients and quadrupole couplings", "method": {"name": "r²SCAN", "program": "dft", "known_error": "In our tests on 74 crystals, none a known magnet or with a U, 83 quadrupole couplings lay typically 10% from the measured ones, but small ones can be far off, and in four salts with nearly degenerate d orbitals Fe's Mössbauer splittings were mostly 1.6 to 3 times too large."}, "notes": ["The gradients are for atoms at rest. Vzz is the tensor's principal value of largest size. A coupling is the size of eQVzz/h, for the isotope's tabulated quadrupole moment Q (Stone, IAEA, INDC(NDS)-0833, 2021).", "Spin–orbit coupling is left out, which can move the gradients at and beside Np. In our tests it moved some heavy elements' by next to nothing, and Bi's in Bi₂Se₃ by over half.", "The gradients are those of the magnetic state, whose order, uneven filling of the orbitals or slight distortion can give a site a gradient or an asymmetry that the structure's symmetry forbids. Where it makes a site's atoms differ, the largest is given. An NQR line leaves out the hyperfine field of that order, which would split it.", "Our tests had no ²H.", "The remaining notes are on the crystal's structure and ground state.", "A partly filled 5f shell has several states in r²SCAN, and a calculation can end in one that is up to 0.1 eV per atom above the lowest, with another gap and another ranking of the magnetic orders.", "The ground state's moments on neptunium are the spins alone, without the orbital moments that spin–orbit coupling brings. The real moments on neptunium, and their order, may be quite different, or they may vanish.", "r²SCAN puts the filled 5f levels of neptunium too high and the empty ones too low, so the real gap may be much wider than r²SCAN's.", "The ground state's two gaps alone don't show whether spin–orbit coupling has inverted the bands.", "With spin–orbit coupling a gap in r²SCAN is usually too narrow, unless the bands are inverted, so it needn't be nearer the real one than the gap without.", "r²SCAN can choose the wrong magnetic order, or give one to a crystal that really has none."], "structure": {"cell": {"a": 3.946, "c": 7.704}, "sites": [["Np", "2d", "1/3", "2/3", 0.2616], ["H", "2d", "1/3", "2/3", 0.739], ["Se", "1a", 0, 0, 0], ["S", "1b", 0, 0, 0.5]], "relaxed_in": "r²SCAN", "starting_structure": "a calculated one from the Alexandria database"}, "values": {"sites": {"Np": {"Vzz_1e21_V_per_m2": null}, "H": {"Vzz_1e21_V_per_m2": -0.48, "asymmetry": 0.0, "isotope": "2H", "quadrupole_coupling_size_MHz": 0.033, "highest_NQR_line_MHz": 0.025}, "Se": {"Vzz_1e21_V_per_m2": 4.38, "asymmetry": 0.0}, "S": {"Vzz_1e21_V_per_m2": 1.16, "asymmetry": 0.0, "Vzz_axis": "along c", "isotope": "33S", "quadrupole_coupling_size_MHz": 1.94, "highest_NQR_line_MHz": 0.971}}}, "ground_state": {"method": "r²SCAN", "program": "dft", "energy_above_hull_meV_per_atom": 0, "magnetic_order": "antiferromagnetic"}, "notes_on_the_results": {"notes": ["In 10²¹ V/m², Vzz comes out as +21.0 (asymmetry 0.00) at Np. That isn't given as a value, since the f shell may be partly filled, and this calculation can't be relied on for which of its orbitals are filled.", "By Löwdin's projections, S's p orbital along the axis of Vzz holds 1.50 electrons, and the two across it 1.54 each on average. These counts move charge from anions to cations, so they compare only between sites with like neighbours, and to about 0.03 electron. In our tests an imbalance of under 0.2 electron followed the gradient poorly."]}, "run_times": {"this_property": ["r²SCAN single point with electric field gradients (12 atoms, 225 k-points, spin-polarised): 33 s on 4 vCPUs (AMD EPYC).", "r²SCAN single point (12 atoms, 225 k-points, spin-polarised): 40 s on 4 vCPUs (Intel Xeon).", "Together these used 4.9 vCPU-minutes."]}}